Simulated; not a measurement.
{"formula": "PbSn2Cl6", "space_group": "P2_1/c", "property": "Bader charges", "method": {"name": "r²SCAN+rVV10, with Bader's analysis of the density", "program": "our DFT code", "known_error": "In our tests on over 100 crystals, our DFT code's and VASP's mean charges of an element differed by 0.01 e in the median, and by about 0.3 e at most, in perchlorates, where our DFT code's match a calculation with all the electrons."}, "notes": ["A Bader charge is not an oxidation state: in a salt it's usually smaller, and in an alloy it also counts how the atoms share the space.", "Our own script averages the atoms' charges, and gives any maximum of the density on a bond between two like atoms of a non-metal or metalloid to those atoms.", "The values leave out spin–orbit coupling.", "The remaining notes are on the crystal's structure and ground state.", "Without spin–orbit coupling, the gap in r²SCAN+rVV10 of a halide of Tl or Pb is typically about 10% too narrow.", "With spin–orbit coupling a gap in r²SCAN+rVV10 is usually too narrow, so it needn't be nearer the real one than the gap without."], "caution": "The crystal's structure or ground state is in some doubt; see the notes after the results.", "values": {"mean_charges_e": {"Pb": 1.35, "Sn": 1.35, "Cl": -0.67}, "mean_basin_volumes_Å3": {"Pb": 25.4, "Sn": 23.2, "Cl": 28.7}}, "structure": {"cell": {"a": 7.641, "b": 4.846, "c": 15.166, "beta": 119.6}, "sites": [["Pb", "2a", 0, 0, 0], ["Sn", "4e", 0.3283, 0.0994, 0.8325], ["Cl", "4e", 0.0943, 0.7684, 0.3567], ["Cl", "4e", 0.2919, 0.754, 0.6884], ["Cl", "4e", 0.383, 0.245, 0.0449]], "relaxed_in": "r²SCAN+rVV10", "starting_structure": "a calculated one from the Alexandria database"}, "ground_state": {"method": "r²SCAN+rVV10", "program": "our DFT code", "energy_above_hull_meV_per_atom": 32, "magnetic_order": "none"}, "notes_on_the_results": {"notes": ["The remaining notes are on the crystal's structure and ground state.", "The crystal's relaxation moved far from the starting structure."]}, "run_times": {"this_property": ["Our DFT code, r²SCAN+rVV10 single point with Bader charges (18 atoms, 80 k-points): 23 s on 16 vCPUs (Intel Xeon)."]}}